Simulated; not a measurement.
{"formula": "Mn2AlSi", "space_group": "I4/mmm", "property": "relaxed structure and formation energy", "method": {"name": "r²SCAN", "program": "dft", "known_error": "On magnetic metals in our tests, it missed measured formation enthalpies by 0.08 eV per atom and volumes by 2% on average. Its competing phases and elements may have used one too. Put on one zero, their energies agreed within 0.13 meV per atom in nine of ten, but about one magnetic run in fifty ended in another state."}, "notes": ["A learned potential took the relaxation's first steps, and DFT finished it. No distortion of lower symmetry was looked for, except any that an order of spins or orbitals brings, so the crystal may be unstable against one.", "The hull is built from a list of measured and predicted phases of these elements, in the same method. Most of those were relaxed by a learned potential and then loosely by DFT, which in a few left the potential's cell as it was.", "In our tests the cohesive energies of 22 transition metals missed by 0.4 eV per atom on average, and a compound carries its elements' errors in proportion.", "The states at the Fermi level are averaged over about 0.1 eV.", "The formation energy is relative to antiferromagnetic δ-Mn (lower in r²SCAN than its usual form), fcc Al and diamond Si.", "r²SCAN can give a metal moments that are too large, or that the real one lacks, and can choose the wrong order."], "values": {"formation_energy_eV_per_atom": -0.311, "energy_above_hull_meV_per_atom": 33, "cohesive_energy_eV_per_atom": 3.99, "band_gap_eV": 0.0, "states_at_fermi_level_per_eV_per_atom": 0.62, "unenhanced_sommerfeld_coefficient_mJ_per_K2_per_mol_of_atoms": 1.46, "density_g_per_cm3": 5.32, "volume_Å3_per_atom": 12.87, "magnetic_order": "antiferromagnetic", "kind_of_order_is_decided_in_this_method": true, "net_moment_μB_per_formula_unit": 0.0, "dimensions_of_bonding": 3, "is_polar": false, "nearest_neighbours_Å": {"Mn–Al": 2.61, "Mn–Si": 2.61}, "neighbours": {"Mn": "4 Al at 2.61 Å, 4 Si at 2.61 Å and 4 Mn at 2.67 Å [cuboctahedron]", "Al": "8 Mn at 2.61 Å and 4 Si at 2.67 Å [cuboctahedron]", "Si": "8 Mn at 2.61 Å and 4 Al at 2.67 Å [cuboctahedron]"}, "shortest_distances_of_other_pairs_Å": {"Al–Al": 3.78, "Si–Si": 3.78}, "lowest_mixture_of_other_formulas": [{"formula": "Mn5Si3", "space_group": "P6_3/mcm", "share_of_atoms": 0.4, "formation_energy_eV_per_atom": -0.378, "structure_is_from": "the Materials Project"}, {"formula": "MnAl", "space_group": "P4/mmm", "share_of_atoms": 0.3, "formation_energy_eV_per_atom": -0.324, "structure_is_from": "the Materials Project"}, {"formula": "MnAlSi", "space_group": "P4/nmm", "share_of_atoms": 0.3, "formation_energy_eV_per_atom": -0.319, "structure_is_from": "our own calculations"}], "energy_above_that_mixture_meV_per_atom": 33}, "structure": {"cell": {"a": 3.781, "c": 7.2}, "sites": [["Mn", "4d", 0, 0.5, 0.25], ["Al", "2a", 0, 0, 0], ["Si", "2b", 0, 0, 0.5]], "relaxed_in": "r²SCAN", "before_relaxation": {"source": "a calculated one from the Alexandria database", "space_group": "I4/mmm", "cell": {"a": 3.755, "c": 6.974}, "sites": [["Mn", "4d", 0, 0.5, 0.25], ["Al", "2a", 0, 0, 0], ["Si", "2b", 0, 0, 0.5]]}}, "notes_on_the_results": {"notes": ["Another structure of this formula, one built by analogy with a form of Fe₂AlSi, in space group P4/nmm, is level with the crystal, and has nearly the same volume."]}, "run_times": {"relaxation_and_ground_state": ["The learned potential PET-OMat, first guess at the structure, which DFT may not use (4 atoms): 9 s on 4 vCPUs (Intel Xeon).", "r²SCAN single point, 18 runs: from 3 s (4 atoms, 200 k-points, spin-polarised) to 42 s (8 atoms, 810 k-points, spin-polarised) on 4 vCPUs, summing to 3.0 min.", "r²SCAN relaxation, 5 runs (spin-polarised): from 11 s (8 atoms, 810 k-points, 4 steps) to 43 s (4 atoms, 4,500 k-points, 5 steps) on 4 vCPUs, summing to 1.9 min.", "r²SCAN single point (4 atoms, 864 k-points, spin-polarised, light settings): 16 s on 4 vCPUs (AMD EPYC 9R14).", "r²SCAN single point with band energies (8 atoms, 810 k-points, bands at 205 k-points, spin-polarised): 22 s on 4 vCPUs (Intel Xeon 6975P-C).", "Together these used 23 vCPU-minutes."]}}